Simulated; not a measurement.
{"formula": "PdAgAu2", "space_group": "P4/mmm", "property": "Bader charges", "method": {"name": "r²SCAN, with Bader's analysis of the density", "program": "our DFT code", "known_error": "In our tests on over 100 crystals, our DFT code's and VASP's mean charges of an element differed by 0.01 e in the median, and by about 0.3 e at most, in perchlorates, where our DFT code's match a calculation with all the electrons."}, "notes": ["A Bader charge is not an oxidation state: in a salt it's usually smaller, and in an alloy it also counts how the atoms share the space.", "Our own script averages the atoms' charges, and gives any maximum of the density on a bond between two like atoms of a non-metal or metalloid to those atoms.", "Electrons between the atoms, as in an electride, count as an atom's unless the density has a maximum there.", "The values leave out spin–orbit coupling."], "caution": "The crystal's structure or ground state is in some doubt; see the notes after the results.", "structure": {"cell": {"a": 2.896, "c": 7.984}, "sites": [["Pd", "1a", 0, 0, 0], ["Ag", "1b", 0, 0, 0.5], ["Au", "2h", 0.5, 0.5, 0.2427]], "relaxed_in": "r²SCAN", "starting_structure": "a calculated one from the Alexandria database"}, "values": {"mean_charges_e": {"Pd": 0.06, "Ag": 0.23, "Au": -0.14}, "mean_basin_volumes_Å3": {"Pd": 15.2, "Ag": 15.6, "Au": 18.1}}, "ground_state": {"method": "r²SCAN", "program": "our DFT code", "energy_above_hull_meV_per_atom": 15, "magnetic_order": "none"}, "notes_on_the_results": {"notes": ["The remaining notes are on the crystal's structure and ground state.", "The crystal lies 15 meV per atom above another structure of this formula, one from Alexandria in space group P4/mmm too but with its atoms arranged differently."]}, "run_times": {"this_property": ["Our DFT code, r²SCAN single point with Bader charges (4 atoms, 3,072 k-points): 22 s on 4 vCPUs (AMD EPYC)."]}}